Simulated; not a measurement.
{"formula": "Sr3BN3", "space_group": "P4/mmm", "property": "infrared spectrum", "method": {"name": "r²SCAN, from the harmonic vibrations at Γ and the Born charges", "program": "dft", "known_error": "In our tests of r²SCAN on 200 measured infrared and Raman lines of 41 crystals, half of the frequencies were within 1.6% and nine in ten within 7%, soft ones worst, but no intensity was compared with a measurement."}, "notes": ["By symmetry, the optical modes are 2A1g + 2Eg, seen in Raman spectra alone; and 4A2u + 4Eu, seen in infrared spectra alone.", "Only a few kinds of bond are examined in naming a mode's motion, so it may also stretch others.", "The lines are at their harmonic, transverse frequencies. Stability away from Γ wasn't calculated. Intensities are areas, averaged over directions and for a mole of the formula as it's written. A relative one has the largest as 100, and is null where symmetry forbids the line. Brackets give the direction of the field that is absorbed. Only the main shares of the kinetic energy are given."], "values": {"infrared_active_lines": 8, "strongest_line_cm-1": 1697, "its_intensity_km_per_mol": 2228, "total_intensity_km_per_mol": 6749, "highest_polar_longitudinal_frequency_cm-1": 1738, "lines": [{"frequency_cm-1": 71, "symmetry": "Eg", "relative_intensity": null, "raman_active": true, "kinetic_energy": "Sr 86%"}, {"frequency_cm-1": 116, "symmetry": "Eu (⊥ c)", "relative_intensity": 0, "raman_active": false, "kinetic_energy": "Sr 89%"}, {"frequency_cm-1": 139, "symmetry": "A2u (∥ c)", "relative_intensity": 8, "raman_active": false, "kinetic_energy": "Sr 69%, N 23%"}, {"frequency_cm-1": 167, "symmetry": "Eu (⊥ c)", "relative_intensity": 80, "raman_active": false, "kinetic_energy": "N 90%"}, {"frequency_cm-1": 203, "symmetry": "A2u (∥ c)", "relative_intensity": 13, "raman_active": false, "kinetic_energy": "Sr 44%, N 40%, B 16%", "motion": "shifts BN₂ groups"}, {"frequency_cm-1": 206, "symmetry": "A1g", "relative_intensity": null, "raman_active": true, "kinetic_energy": "Sr 100%"}, {"frequency_cm-1": 208, "symmetry": "Eg", "relative_intensity": null, "raman_active": true, "kinetic_energy": "N 86%", "motion": "turns BN₂ groups"}, {"frequency_cm-1": 212, "symmetry": "Eu (⊥ c)", "relative_intensity": 32, "raman_active": false, "kinetic_energy": "N 63%, B 20%, Sr 17%", "motion": "shifts BN₂ groups"}, {"frequency_cm-1": 464, "symmetry": "A2u (∥ c)", "relative_intensity": 64, "raman_active": false, "kinetic_energy": "N 96%"}, {"frequency_cm-1": 606, "symmetry": "Eu (⊥ c)", "relative_intensity": 5, "raman_active": false, "kinetic_energy": "B 75%, N 25%", "motion": "bends BN₂ groups"}, {"frequency_cm-1": 1026, "symmetry": "A1g", "relative_intensity": null, "raman_active": true, "kinetic_energy": "N 100%", "motion": "stretches B–N symmetrically"}, {"frequency_cm-1": 1697, "symmetry": "A2u (∥ c)", "relative_intensity": 100, "raman_active": false, "kinetic_energy": "B 72%, N 28%", "motion": "stretches B–N antisymmetrically"}]}, "structure": {"cell": {"a": 3.825, "c": 8.395}, "sites": [["Sr", "1a", 0, 0, 0], ["Sr", "2h", 0.5, 0.5, 0.2858], ["B", "1b", 0, 0, 0.5], ["N", "1c", 0.5, 0.5, 0], ["N", "2g", 0, 0, 0.3392]], "relaxed_in": "r²SCAN", "starting_structure": "a calculated one from the Open Quantum Materials Database"}, "ground_state": {"method": "r²SCAN", "program": "dft", "energy_above_hull_meV_per_atom": 0, "magnetic_order": "none"}, "notes_on_the_results": {"notes": ["The Born charges, as means over directions and each element's atoms, are 2.40 for Sr, 0.90 for B and −2.70 for N. A line's dipole needn't follow from the mean Born charges, since their principal values run from −0.36 to 3.43 for B and from −4.24 to −1.72 for N.", "The remaining notes are on the crystal's structure and ground state.", "At its size, the gap in r²SCAN is typically 20 to 40% too narrow, by our tests, and can be under half the real one."]}, "run_times": {"this_property": ["r²SCAN DFPT Γ-point phonons, permittivity and Born charges with their ground state (7 atoms, 192 k-points, 605-point k-mesh for the density and further k-points of its own for the field's response): 23 s on 16 vCPUs (AMD EPYC)."]}}